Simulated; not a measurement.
{"formula": "YZr2", "space_group": "Cmcm", "property": "plasma frequency and Fermi velocity", "method": {"name": "r²SCAN", "program": "The DFT code and BoltzTraP2 26.3.1", "known_error": "In our tests on 28 metals, its plasma frequencies missed the measured ones by 13% in the median and were mostly too high, most of all in the magnets Fe and FeSn, at 1.7 and 2.6 times the measured."}, "notes": ["BoltzTraP2 interpolated the bands from 1573 irreducible k-points. The sums over the Fermi surface are at 300 K, without spin–orbit coupling. The plasma frequency is Drude's, unscreened. All electrons are taken to have one mean free path λ, which isn't calculated. Correlations that make electrons heavier are left out."], "caution": "The crystal's structure or ground state is in some doubt; see the notes after the results.", "values": {"plasma_frequency_eV": 2.88, "rms_fermi_velocity_1e5_m_per_s": 2.68, "resistivity_times_mean_free_path_1e-16_ohm_m2": 17.9, "lowest_plasma_frequency_eV": 2.52, "highest_plasma_frequency_eV": 3.15, "resistivity_times_mean_free_path_along_best_axis_1e-16_ohm_m2": 15.2, "resistivity_times_mean_free_path_along_worst_axis_1e-16_ohm_m2": 23.7}, "structure": {"cell": {"a": 3.349, "b": 17.73, "c": 5.276}, "sites": [["Y", "4c", 0, 0.2156, 0.25], ["Zr", "4c", 0, 0.5508, 0.25], ["Zr", "4c", 0, 0.8973, 0.25]], "relaxed_in": "r²SCAN", "starting_structure": "a calculated one from the Alexandria database"}, "ground_state": {"method": "r²SCAN", "program": "dft", "energy_above_hull_meV_per_atom": 93, "magnetic_order": "none"}, "notes_on_the_results": {"notes": ["The plasma frequency is 3.15 eV along a, 2.94 along c and 2.52 along b, with a root mean square of 2.88. On their own k-mesh, these sums have 1.16 states per eV and atom at the Fermi level.", "The resistivity times λ is 15.2 × 10⁻¹⁶ Ω m² along a, 16.8 along c and 23.7 along b, with a harmonic mean of 17.9.", "The remaining notes are on the crystal's structure and ground state.", "Another structure of this formula, one from OQMD in space group Cmcm too but with its atoms arranged differently, lies 20 meV per atom below the crystal."]}, "run_times": {"this_property": ["r²SCAN single point with band energies (6 atoms, 336 k-points, bands at 96 k-points): 13 s on 4 vCPUs (Intel Xeon).", "r²SCAN single point with band energies, 6 runs (6 atoms, 336 k-points): from 5 s (bands at 600 k-points) to 18 s (bands at 320 k-points) on 16 vCPUs, summing to 57 s.", "BoltzTraP2, band interpolation and Boltzmann transport, 4 runs (6 atoms, 8 bands): from 3 s (96 irreducible k-points) to 14 s (1,573 irreducible k-points) on 4 vCPUs (AMD EPYC), summing to 26 s.", "Together these used 18 vCPU-minutes."]}}